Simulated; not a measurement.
{"formula": "Gd4Mo4O11", "space_group": "Pbam", "property": "Mössbauer parameters", "of": {"nucleus": "155Gd"}, "method": {"name": "r²SCAN", "program": "dft", "known_error": "In our tests its isomer shifts missed 17 measured ones by 0.02 mm/s on average, of a range of 0.7."}, "notes": ["Those differ slightly, which adds to the error of any difference between the runs, and can by itself fail a check.", "The parameters are for atoms at rest. Velocities are for the γ ray of 86.5 keV. They are calculated without the U, on the structure and in the magnetic order that r²SCAN+U gave. The coupling is eQVzz, for the ground level's tabulated quadrupole moment Q of +1270 mb (Stone, IAEA, INDC(NDS)-0833, 2021). A site's number counts its element's sites in the structure's order.", "The isomer shift is against a source in SmPd₃, from the density at the nucleus by a straight line that is fitted to the measured shifts of 17 sites. Thirteen of those sites are in closely related silicides, and none is in an oxide. In our tests on three metals, Vzz was 0.4 to 1.6 times the measured one.", "Spin–orbit coupling is left out, which can move the gradients at and beside Gd. In our tests it moved some heavy elements' by next to nothing, and Bi's in Bi₂Se₃ by over half.", "The gradients are those of the magnetic state, whose order, uneven filling of the orbitals or slight distortion can give a site a gradient or an asymmetry that the structure's symmetry forbids.", "Where the asymmetry is near 1, the signs and Vzz's axis say little.", "A range runs over a site's atoms, which the magnetic state makes differ.", "The remaining notes are on the crystal's structure and ground state.", "The gap in r²SCAN+U may be too narrow, but a U on Mo or W can also open a gap in a crystal that is really a metal.", "r²SCAN+U can choose the wrong magnetic order, or give one to a crystal that really has none."], "caution": "The crystal's structure or ground state is in some doubt; see the notes after the results.", "values": {"sites": {"Gd1": {"isomer_shift_mm_per_s": 0.52, "quadrupole_coupling_mm_per_s": 1.86, "Vzz_1e21_V_per_m2": 4.23, "asymmetry": 0.66, "Vzz_axis": "at 70° to its shortest bond (to O)"}, "Gd2": {"isomer_shift_mm_per_s": 0.56, "quadrupole_coupling_mm_per_s": 5.52, "Vzz_1e21_V_per_m2": 12.5, "asymmetry": {"from": 0.31, "to": 0.34}, "Vzz_axis": "towards a neighbouring O"}, "Gd3": {"isomer_shift_mm_per_s": 0.54, "quadrupole_coupling_mm_per_s": 6.21, "Vzz_1e21_V_per_m2": 14.1, "asymmetry": 0.98}, "Gd4": {"isomer_shift_mm_per_s": 0.51, "quadrupole_coupling_mm_per_s": -7.03, "Vzz_1e21_V_per_m2": -16.0, "asymmetry": 0.71, "Vzz_axis": "at 39° to its shortest bond (to O)"}}, "mean_isomer_shift_mm_per_s": 0.54}, "structure": {"cell": {"a": 10.895, "b": 16.175, "c": 5.854}, "sites": [["Gd", "4g", 0.0821, 0.0975, 0], ["Gd", "4g", 0.179, 0.7755, 0], ["Gd", "4h", 0.1026, 0.2365, 0.5], ["Gd", "4h", 0.1134, 0.9209, 0.5], ["Mo", "4g", 0.0988, 0.4278, 0], ["Mo", "4h", 0.0938, 0.4335, 0.5], ["Mo", "8i", 0.1363, 0.5877, 0.2513], ["O", "4e", 0, 0, 0.2533], ["O", "4g", 0.0463, 0.6578, 0], ["O", "4g", 0.2334, 0.5203, 0], ["O", "4h", 0.0415, 0.6559, 0.5], ["O", "4h", 0.2339, 0.521, 0.5], ["O", "8i", 0.0343, 0.8267, 0.2514], ["O", "8i", 0.1928, 0.3609, 0.259], ["O", "8i", 0.2292, 0.174, 0.2383]], "relaxed_in": "r²SCAN+U (U = 2.7 eV on Mo)", "starting_structure": "a measured one from the Crystallography Open Database"}, "ground_state": {"method": "r²SCAN+U", "program": "dft", "energy_above_hull_meV_per_atom": 112, "magnetic_order": "antiferromagnetic"}, "notes_on_the_results": {"notes": ["At Gd3 the asymmetry is so near 1 that the quadrupole coupling and Vzz have no sign.", "No hyperfine field is given, since in our tests at Eu and Gd its contact part was 3 to 8 times the whole measured field.", "By the DFT code in r²SCAN the crystal has a gap, with moments of up to 6.86 μB, so these values are of another state than the DFT code's in r²SCAN+U.", "The remaining notes are on the crystal's structure and ground state.", "The lowest calculated mixture of competing phases rests on the fitted energy of Mo, with which that metal's compounds are usually off by 0.1 eV for each of its atoms, and seldom by over 0.3. Alloys and other metal-rich compounds of Mo are left out in r²SCAN+U, and one of them might lower the mixture.", "In its magnetic order, a distortion shifts atoms by up to 0.04 Å, which is averaged out in the structure that is given.", "The electrons with a U may settle in several states, and this is the lowest that a search found in this cell.", "A U works against bonds between atoms of Mo or W, and favours moments in their place: in our tests with r²SCAN, it removed the pairs of MoO₂'s measured structure, and took the real La₂Mo₂O₇ from 9 to 67 meV per atom above the hull. Here such atoms have moments and lie near enough to bond, so those moments, the structure and any gap may be false, and the crystal may seem more stable than it is."]}, "run_times": {"this_property": ["r²SCAN single point (76 atoms, 12 k-points, spin-polarised): 16 min on 16 vCPUs (AMD EPYC).", "r²SCAN single point (76 atoms, 40 k-points, spin-polarised): 6.8 min on 16 vCPUs (AMD EPYC).", "r²SCAN single point with electric field gradients (76 atoms, 40 k-points, spin-polarised): 62 min on 16 vCPUs (AMD EPYC).", "Together these used 23 vCPU-hours."]}}